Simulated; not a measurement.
{"formula": "AgPS2", "space_group": "R-3", "property": "band gap under pressure", "method": {"name": "r²SCAN, from cells of slightly less and more volume with the shape and atoms relaxed, at 0 K", "program": "dft", "known_error": "In our tests of r²SCAN on nine mostly stiff crystals without moments, the gap's dE/d ln V was on average 1.0 eV from the measured one and its dE/dP 7 meV per GPa, though a soft crystal's error per GPa can be many times that."}, "notes": ["The remaining notes are on the crystal's structure and ground state.", "r²SCAN puts Cu's and Ag's filled d levels too high, so such a compound's gap is typically 0.6 to 1.1 eV too narrow, and can close."], "caution": "Some of these results are doubtful; see the notes after them.", "values": {"gap_slope_with_pressure_meV_per_GPa": null, "gap_slope_with_log_volume_eV": null, "least_direct_gap_slope_with_log_volume_eV": null, "hydrostatic_bulk_modulus_GPa": 28.4}, "structure": {"cell": {"a": 13.562, "c": 9.632}, "sites": [["Ag", "18f", 0.0061, 0.4163, 0.3172], ["P", "18f", 0.0421, 0.16, 0.2864], ["S", "18f", 0.0296, 0.444, 0.8322], ["S", "18f", 0.041, 0.1576, 0.8182]], "relaxed_in": "r²SCAN", "starting_structure": "a guess, made by putting other elements into another crystal's structure, and relaxing or resizing it with learned potentials"}, "ground_state": {"method": "r²SCAN", "program": "dft", "energy_above_hull_meV_per_atom": 68, "band_gap_eV": 2.03, "magnetic_order": "none"}, "notes_on_the_results": {"notes": ["With 2% less and more volume (steps of 0.02 in ln V), and the shape and atoms relaxed, the pressure changes by +0.59 and −0.55 GPa, which is a bulk modulus of 28.4 GPa. Each 1% of volume changes a by −0.03% and c by 1.05%.", "The r²SCAN gap changes by −69 meV when squeezed and by +56 meV when stretched. Those make no single slope. The squeezed side alone gives a dE/d ln V of 3.44 eV and the stretched side 2.81, and neither counts as a result.", "The least direct gap changes by −58 meV when squeezed and by +50 meV when stretched. Those make no single slope. The squeezed side alone gives a dE/d ln V of 2.91 eV and the stretched side 2.49, and neither counts as a result.", "The remaining notes are on the crystal's structure and ground state.", "Learned potentials relaxed some other structures of this formula and put them higher, and DFT didn't calculate them, so one may still be lower."]}, "run_times": {"this_property": ["r²SCAN relaxation in a fixed cell, 5 runs (24 atoms, 100 k-points): from 33 s to 58 s (both of those: 6 steps) on 16 vCPUs (Intel Xeon), summing to 3.3 min.", "r²SCAN single point with band energies, 3 runs (24 atoms, 3×3×3 k-mesh, bands at 32 k-points): 10 to 19 s each on 16 vCPUs (Intel Xeon), summing to 43 s.", "Together these used 64 vCPU-minutes."]}}